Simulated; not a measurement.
{"formula": "SrAg2AuIn", "space_group": "Imm2", "property": "relaxed structure and formation energy", "method": {"name": "r²SCAN", "program": "dft", "known_error": "On alloys and other crystals with few anions or none in our tests, it missed measured formation enthalpies by 0.05 eV per atom and volumes by 1.5% on average. Its competing phases and elements may have used any of our builds. Put on one zero, their energies agreed within 0.13 meV per atom in nine of ten, but about one magnetic run in fifty ended in another state."}, "notes": ["A learned potential took the relaxation's first steps, and DFT finished it. No distortion of lower symmetry was looked for, except any that an order of spins or orbitals brings, so the crystal may be unstable against one.", "The values with spin–orbit coupling rest on a further run, with no atom moved. All the others leave it out.", "The hull is built from a list of measured and predicted phases of these elements, in the same method. Most of those were relaxed by a learned potential and then loosely by DFT, which in a few left the potential's cell as it was.", "In our tests the cohesive energies of 22 transition metals missed by 0.4 eV per atom on average, and a compound carries its elements' errors in proportion.", "The states at the Fermi level are averaged over about 0.1 eV.", "A label such as Ag1 counts that element's sites, in the structure's order.", "The formation energy is relative to fcc Sr (ferromagnetic in r²SCAN, unlike the real metal; the moments lower that metal by about 8 meV per Sr atom), fcc Ag, fcc Au and tetragonal In.", "Our list of phases has no other structure of this formula, so none was compared."], "structure": {"cell": {"a": 4.251, "b": 4.406, "c": 12.758}, "sites": [["Sr", "2a", 0, 0, 0], ["Ag", "2a", 0, 0, 0.3845], ["Ag", "2b", 0, 0.5, 0.7406], ["Au", "2a", 0, 0, 0.598], ["In", "2b", 0, 0.5, 0.245]], "relaxed_in": "r²SCAN", "before_relaxation": {"source": "a calculated one from the Alexandria database", "space_group": "Imm2", "cell": {"a": 4.126, "b": 4.571, "c": 12.993}, "sites": [["Sr", "2a", 0, 0, 0], ["Ag", "2a", 0, 0, 0.3835], ["Ag", "2b", 0, 0.5, 0.7318], ["Au", "2a", 0, 0, 0.5954], ["In", "2b", 0, 0.5, 0.2492]]}}, "values": {"formation_energy_eV_per_atom": -0.399, "energy_above_hull_meV_per_atom": 48, "cohesive_energy_eV_per_atom": 3.07, "band_gap_eV": 0.0, "states_at_fermi_level_per_eV_per_atom": 0.32, "unenhanced_sommerfeld_coefficient_mJ_per_K2_per_mol_of_atoms": 0.76, "density_g_per_cm3": 8.55, "volume_Å3_per_atom": 23.9, "magnetic_order": "none", "formation_energy_with_spin_orbit_eV_per_atom": -0.401, "band_gap_with_spin_orbit_eV": 0.0, "states_at_fermi_level_with_spin_orbit_per_eV_per_atom": 0.33, "dimensions_of_bonding": 3, "is_polar": true, "nearest_neighbours_Å": {"Ag–Au": 2.72, "Ag–Ag": 2.81, "Ag–In": 2.83, "Sr–Au": 3.31}, "neighbours": {"Sr": "4 Au at 3.31 Å, 6 Ag (4 at 3.40 and 2 at 3.73 Å) and 4 In (2 at 3.82 and 2 at 3.89 Å)", "Ag1": "1 Au at 2.72 Å, 2 Ag at 2.81 Å, 2 In at 2.83 Å and 4 Sr at 3.40 Å", "Ag2": "2 Ag at 2.81 Å, 2 Au at 2.86 Å, 4 In at 3.06 Å and 2 Sr at 3.73 Å", "Au": "3 Ag (1 at 2.72 and 2 at 2.86 Å), 2 In at 2.83 Å and 4 Sr at 3.31 Å", "In": "6 Ag (2 at 2.83 and 4 at 3.06 Å), 2 Au at 2.83 Å and 4 Sr (2 at 3.82 and 2 at 3.89 Å)"}, "lowest_mixture_of_other_formulas": [{"formula": "SrAuIn", "space_group": "Pnma", "share_of_atoms": 0.6, "formation_energy_eV_per_atom": -0.745, "structure_is_from": "the Materials Project"}, {"formula": "Ag", "share_of_atoms": 0.4}], "energy_above_that_mixture_meV_per_atom": 48}, "notes_on_the_results": {"notes": ["No lower state came from starting with parallel spins."]}, "run_times": {"relaxation_and_ground_state": ["The learned potential PET-MAD, first guess at the structure, which DFT may not use (5 atoms): 14 s on 4 vCPUs (AMD EPYC).", "r²SCAN single point, 5 runs (5 atoms): from 11 s (288 k-points, light settings) to 31 s (768 k-points) on 4 vCPUs (AMD EPYC), summing to 88 s.", "r²SCAN relaxation (5 atoms, 288 k-points, 6 steps): 24 s on 4 vCPUs (AMD EPYC).", "r²SCAN relaxation (5 atoms, 768 k-points, 4 steps): 16 s on 16 vCPUs (AMD EPYC).", "r²SCAN single point with band energies (5 atoms, 392 k-points, bands at 306 k-points): 34 s on 4 vCPUs (AMD EPYC).", "r²SCAN single point with density of states (5 atoms, 147 k-points, 1,176-point k-mesh for the density of states): 25 s on 4 vCPUs (AMD EPYC).", "r²SCAN+SOC single point with density of states (5 atoms, 147 k-points, 1,176-point k-mesh for the density of states): 28 s on 16 vCPUs (AMD EPYC).", "Together these used 24 vCPU-minutes."]}}